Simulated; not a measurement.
{"material": "amorphous SiO₂/largely crystalline HfO₂ with an oxide layer of 50% Ga and 50% Nb", "family": "dipole layers between amorphous silica and largely crystalline hafnia", "design": {"dopant": "Ga", "codopant": "Nb", "share": 50}, "added_cations_1e14_per_cm2": {"Ga": 3.63, "Nb": 3.63}, "method": "Learned potentials made this structure. NEP89 quenched the two films, and PET-MAD relaxed them, and then, with every mass set to 25 u, melted the middle of the stack at 5000 K, held it at 3200 K for 4.5 ps, cooled it to 1400 K in 9 ps and then to 100 K, and relaxed it. r²SCAN at 500 eV (PAW, Γ point, dipole correction) then relaxed it for up to 12 steps, towards 0.12 eV/Å. Atoms tagged 0 stayed where the potentials put them, and those tagged 2 moved as one body. The undoped stacks' and crystalline oxides' values were calculated beforehand in the DFT code, with the same PAW files. A threshold shift is the vacuum step of a blank, which is the same stack with a layer of HfO₂, less this stack's.", "check_against_measurements": "This method missed its check: for six elements, differences between mean shifts were 0.32 V off, where 0.25 was allowed and predicting no change gives 0.44. That supports a large change's direction, and not its size. The other quantities are unchecked. No measured shift was compared for Ga. No measured shift was compared for Nb.", "limits": "There is no silicon channel, gate metal or fixed charge, and the layer was put at the interface by hand. The potentials have no explicit long-range electrostatics. PET-MAD's energies favour large dipoles more than r²SCAN's do, so it probably exaggerates differences between layers. The slab's free faces can set its gap. The melt's height is fixed by an assumed volume for each oxide, which the added thickness mostly repeats.", "note": "This is one small glass. Its step scatters from glass to glass by 0.6 to 1.2 V, depending on the layer, so only the mean of many is a prediction. A state's shares are as the DFT code divides it among the atoms, and another division would give other shares.", "zero_of_the_shifts": "The blank only adds HfO₂ to HfO₂, which should shift nothing, yet its vacuum step lies 0.26 ± 0.05 V from that of the stack with no layer, for an unknown cause. So the zero of these shifts is unsure by about that much, and those from the blank were mostly more negative than the measured ones. This layer's mean shift is negative from the blank and positive from the stack with no layer, so the calculation doesn't show which way it moves a threshold.", "threshold_shift_of_all_cells_V": {"mean": -0.053, "standard_error": 0.07, "cells": 127, "mean_from_the_stack_with_no_layer": 0.209}, "r2SCAN": {"vacuum_step_hafnia_less_silica_eV": -2.601, "slab_gap_eV": 3.359, "highest_filled_state_shares": {"O": 0.95, "Si": 0.03, "Hf": 0.0, "Nb": 0.0, "Ga": 0.02}, "lowest_empty_state_shares": {"O": 0.32, "Si": 0.01, "Hf": 0.03, "Nb": 0.62, "Ga": 0.02}, "threshold_shift_V": 1.232, "largest_force_left_eV_per_angstrom": 0.076, "dopants": {"Ga": {"effective_coordination_number": 4.17, "oxygen_bond_angstrom": 1.873, "share_of_its_oxygens_on_Si": 0.44, "share_of_its_oxygens_on_Hf": 0.28}, "Nb": {"effective_coordination_number": 4.26, "oxygen_bond_angstrom": 1.896, "share_of_its_oxygens_on_Si": 0.25, "share_of_its_oxygens_on_Hf": 0.5}}, "Si_O_Si_bridges": 41, "oxygens_on_one_Si": 14, "O_O_bonds": 0}, "structure_from_the_learned_potentials": {"cell_angstrom": [10.5, 10.5, 29.0], "elements": "O O Si O O O O Si Si O O Si O O O Si O O Si Si Si O O Si O O O Si O O Si Si O O O O O Si Si O O O Si Si O O Si O O Si O O O O O O O O O Si O Si Si O O O O Si Si O O Si Hf O O O Hf Hf O O O Hf O Hf O Hf Hf O O Hf Hf O O O O Hf O O O O Hf Hf O Hf Hf O O O O O O O O O Hf Hf Hf Hf O O O O O Hf O O Hf O O O O Hf O O O Hf Hf O O O Hf O O O Nb Ga Ga Nb O O Nb O Ga O O O O O O Ga O O O O O O O Nb", "tags": "100010111010110001101101111100110011101101010001000101011110010100001000112212121111212222222122211212122112112211121222122111111112122211221221111111111111111111111111", "positions_angstrom": [[9.529, 1.912, 10.989], [0.514, 7.755, 7.928], [7.578, 5.099, 5.966], [5.448, 2.96, 7.32], [10.336, 9.898, 10.666], [6.96, 9.418, 5.749], [9.253, 7.674, 11.707], [9.803, 0.475, 16.713], [2.643, 0.541, 9.342], [1.35, 4.02, 5.382], [1.283, 1.566, 13.177], [0.034, 3.964, 6.366], [1.303, 1.348, 9.693], [3.745, 2.65, 11.852], [3.249, 5.728, 5.612], [6.077, 6.374, 8.22], [7.47, 6.648, 5.392], [9.859, 6.191, 9.641], [10.243, 0.897, 10.008], [3.808, 7.034, 6.376], [4.306, 3.966, 11.179], [5.763, 4.353, 11.746], [5.039, 7.69, 5.547], [7.544, 1.579, 14.834], [8.071, 5.364, 11.334], [7.907, 9.34, 10.032], [5.357, 9.605, 9.879], [6.531, 5.699, 11.294], [6.71, 7.757, 7.653], [0.316, 5.029, 7.558], [6.746, 10.432, 9.665], [5.135, 7.654, 13.321], [4.504, 6.445, 7.75], [2.979, 3.756, 7.453], [6.573, 0.323, 14.492], [3.158, 10.443, 10.877], [6.785, 1.167, 10.695], [4.164, 3.02, 8.277], [9.483, 6.128, 11.219], [8.405, 10.051, 12.544], [4.05, 3.232, 5.129], [1.954, 6.08, 9.361], [5.555, 2.891, 5.714], [8.975, 9.198, 11.276], [9.461, 0.794, 8.56], [3.743, 1.508, 8.686], [9.966, 0.881, 7.031], [3.675, 7.773, 10.262], [0.534, 10.145, 6.718], [2.902, 4.169, 5.862], [2.411, 9.718, 8.457], [6.124, 6.226, 9.813], [6.595, 4.036, 5.202], [2.184, 4.488, 13.929], [0.008, 2.388, 6.754], [7.043, 2.335, 16.158], [6.136, 6.857, 12.359], [4.646, 8.937, 12.449], [1.842, 7.206, 11.932], [0.559, 6.25, 8.569], [9.084, 4.483, 5.8], [4.26, 9.112, 10.895], [1.488, 8.949, 7.372], [4.491, 3.829, 9.589], [8.576, 0.774, 6.22], [6.12, 1.372, 5.539], [6.996, 5.216, 7.502], [7.029, 0.372, 6.475], [2.675, 6.582, 10.72], [2.605, 8.134, 6.486], [6.599, 0.377, 8.1], [6.583, 7.89, 6.029], [1.966, 2.03, 18.1], [2.916, 9.193, 20.207], [6.48, 5.562, 23.863], [1.561, 0.314, 22.057], [4.168, 3.959, 19.763], [2.672, 9.061, 22.338], [0.74, 9.758, 14.755], [9.338, 3.813, 21.858], [6.038, 0.595, 18.775], [1.504, 5.482, 18.388], [3.076, 5.795, 16.555], [9.446, 3.9, 19.783], [4.038, 2.064, 23.827], [1.659, 9.222, 18.461], [0.086, 0.311, 23.444], [4.091, 0.315, 21.863], [9.287, 2.064, 23.818], [2.675, 2.064, 22.347], [7.922, 5.562, 22.335], [9.285, 5.567, 23.814], [6.482, 9.057, 23.863], [2.74, 2.338, 15.953], [1.229, 2.062, 23.871], [5.337, 0.309, 23.448], [4.089, 3.811, 21.863], [10.246, 9.541, 17.299], [3.109, 0.258, 18.105], [6.808, 3.81, 22.056], [4.109, 7.389, 19.725], [5.335, 7.309, 23.441], [7.702, 7.251, 18.358], [5.336, 3.81, 23.448], [7.924, 2.061, 22.34], [8.295, 3.955, 18.129], [2.844, 5.46, 20.217], [1.558, 3.812, 22.057], [5.318, 5.758, 19.622], [5.442, 8.946, 20.088], [9.336, 7.311, 21.851], [6.808, 0.311, 22.053], [0.067, 6.978, 17.591], [0.135, 8.837, 19.837], [7.158, 2.118, 18.112], [0.083, 3.812, 23.446], [4.607, 6.984, 16.135], [2.672, 5.564, 22.341], [1.228, 5.565, 23.865], [9.34, 0.316, 21.856], [4.939, 8.0, 17.854], [4.086, 7.31, 21.857], [6.481, 2.058, 23.867], [4.328, 0.191, 19.744], [8.388, 2.048, 20.167], [0.869, 0.66, 19.192], [9.544, 0.163, 19.791], [3.004, 3.847, 18.127], [0.84, 4.411, 16.616], [5.844, 3.452, 18.801], [0.667, 3.321, 19.023], [0.083, 7.312, 23.438], [8.134, 9.161, 20.018], [1.555, 7.312, 22.046], [4.038, 9.06, 23.813], [7.922, 9.061, 22.333], [6.846, 5.404, 18.339], [5.94, 5.668, 16.599], [6.806, 7.311, 22.046], [1.23, 9.059, 23.863], [9.364, 7.288, 19.558], [9.287, 9.063, 23.808], [4.036, 5.565, 23.818], [0.085, 5.67, 19.804], [7.496, 9.262, 15.137], [2.99, 1.172, 12.393], [6.65, 8.879, 18.638], [1.771, 0.77, 14.742], [8.921, 1.026, 17.967], [2.094, 8.596, 16.549], [2.383, 4.211, 15.703], [3.416, 0.321, 14.003], [1.311, 5.916, 13.097], [7.163, 9.433, 16.899], [3.298, 2.058, 20.071], [10.457, 5.264, 12.133], [7.944, 2.354, 13.521], [3.383, 5.282, 11.385], [6.015, 8.097, 14.687], [8.094, 1.374, 11.979], [8.846, 0.569, 15.393], [2.386, 7.299, 18.703], [0.641, 1.362, 16.512], [0.875, 6.718, 14.702], [4.015, 6.875, 14.152], [9.063, 8.268, 15.138], [8.112, 5.528, 20.216], [0.417, 7.994, 15.871]]}, "structure_after_r2SCAN": {"cell_angstrom": [10.5, 10.5, 29.0], "elements": "O O Si O O O O Si Si O O Si O O O Si O O Si Si Si O O Si O O O Si O O Si Si O O O O O Si Si O O O Si Si O O Si O O Si O O O O O O O O O Si O Si Si O O O O Si Si O O Si Hf O O O Hf Hf O O O Hf O Hf O Hf Hf O O Hf Hf O O O O Hf O O O O Hf Hf O Hf Hf O O O O O O O O O Hf Hf Hf Hf O O O O O Hf O O Hf O O O O Hf O O O Hf Hf O O O Hf O O O Nb Ga Ga Nb O O Nb O Ga O O O O O O Ga O O O O O O O Nb", "tags": "100010111010110001101101111100110011101101010001000101011110010100001000112212121111212222222122211212122112112211121222122111111112122211221221111111111111111111111111", "positions_angstrom": [[9.477, 1.967, 10.962], [0.514, 7.755, 7.928], [7.578, 5.099, 5.966], [5.448, 2.96, 7.32], [10.249, 9.965, 10.761], [6.96, 9.418, 5.749], [9.16, 7.734, 11.74], [9.706, 0.824, 16.552], [2.616, 0.561, 9.321], [1.35, 4.02, 5.382], [1.423, 1.796, 13.144], [0.034, 3.964, 6.366], [1.271, 1.347, 9.693], [3.84, 2.652, 11.857], [3.249, 5.728, 5.612], [6.077, 6.374, 8.22], [7.47, 6.648, 5.392], [9.922, 6.217, 9.708], [10.207, 0.926, 10.016], [3.808, 7.034, 6.376], [4.315, 3.994, 11.169], [5.744, 4.426, 11.769], [5.039, 7.69, 5.547], [7.421, 1.934, 14.691], [8.068, 5.379, 11.291], [7.824, 9.392, 10.104], [5.287, 9.65, 9.776], [6.535, 5.737, 11.278], [6.71, 7.757, 7.653], [0.316, 5.029, 7.558], [6.682, 10.469, 9.657], [5.174, 7.781, 13.209], [4.504, 6.445, 7.75], [2.979, 3.756, 7.453], [6.446, 0.682, 14.348], [3.12, 10.458, 10.853], [6.687, 1.214, 10.678], [4.164, 3.02, 8.277], [9.455, 6.19, 11.258], [8.269, 10.131, 12.614], [4.05, 3.232, 5.129], [1.993, 6.076, 9.284], [5.555, 2.891, 5.714], [8.883, 9.263, 11.344], [9.461, 0.794, 8.56], [3.743, 1.508, 8.686], [9.966, 0.881, 7.031], [3.708, 7.759, 10.238], [0.534, 10.145, 6.718], [2.902, 4.169, 5.862], [2.411, 9.718, 8.457], [6.108, 6.245, 9.809], [6.595, 4.036, 5.202], [2.221, 4.757, 13.895], [0.008, 2.388, 6.754], [6.924, 2.722, 15.996], [6.184, 6.937, 12.315], [4.691, 9.061, 12.345], [1.788, 7.275, 11.784], [0.559, 6.25, 8.569], [9.084, 4.483, 5.8], [4.226, 9.143, 10.81], [1.488, 8.949, 7.372], [4.514, 3.835, 9.584], [8.576, 0.774, 6.22], [6.12, 1.372, 5.539], [6.996, 5.216, 7.502], [7.029, 0.372, 6.475], [2.678, 6.578, 10.651], [2.605, 8.134, 6.486], [6.599, 0.377, 8.1], [6.583, 7.89, 6.029], [1.897, 2.411, 17.964], [2.874, 9.602, 20.055], [6.432, 5.969, 23.694], [1.513, 0.721, 21.888], [4.119, 4.354, 19.598], [2.624, 9.468, 22.17], [0.513, 10.137, 14.657], [9.29, 4.22, 21.689], [5.989, 0.987, 18.593], [1.464, 5.894, 18.241], [3.032, 6.205, 16.484], [9.405, 4.303, 19.616], [3.99, 2.471, 23.658], [1.581, 9.634, 18.325], [0.037, 0.718, 23.275], [4.043, 0.722, 21.694], [9.238, 2.471, 23.649], [2.627, 2.471, 22.178], [7.874, 5.968, 22.166], [9.237, 5.974, 23.645], [6.433, 9.464, 23.694], [2.71, 2.618, 15.883], [1.181, 2.469, 23.702], [5.288, 0.716, 23.279], [4.04, 4.218, 21.694], [10.088, 9.901, 17.215], [3.049, 0.65, 17.973], [6.759, 4.217, 21.887], [4.063, 7.798, 19.551], [5.287, 7.716, 23.272], [7.634, 7.646, 18.207], [5.288, 4.217, 23.28], [7.876, 2.468, 22.171], [8.254, 4.348, 17.964], [2.785, 5.851, 20.04], [1.51, 4.219, 21.888], [5.255, 6.156, 19.467], [5.392, 9.35, 19.898], [9.287, 7.718, 21.682], [6.76, 0.718, 21.884], [0.022, 7.368, 17.46], [0.068, 9.242, 19.711], [7.096, 2.523, 17.944], [0.035, 4.219, 23.277], [4.593, 7.314, 15.997], [2.624, 5.971, 22.172], [1.179, 5.972, 23.696], [9.291, 0.723, 21.687], [4.886, 8.382, 17.682], [4.038, 7.716, 21.688], [6.432, 2.465, 23.698], [4.279, 0.597, 19.58], [8.332, 2.455, 20.005], [0.789, 1.071, 19.063], [9.462, 0.56, 19.616], [3.0, 4.209, 17.941], [0.856, 4.744, 16.482], [5.816, 3.85, 18.696], [0.65, 3.756, 18.891], [0.035, 7.718, 23.269], [8.067, 9.562, 19.85], [1.506, 7.719, 21.877], [3.99, 9.467, 23.644], [7.874, 9.468, 22.164], [6.804, 5.789, 18.213], [5.89, 5.988, 16.472], [6.758, 7.718, 21.877], [1.182, 9.466, 23.694], [9.319, 7.699, 19.376], [9.239, 9.47, 23.639], [3.988, 5.972, 23.649], [0.027, 6.078, 19.649], [7.442, 9.612, 14.877], [3.083, 1.173, 12.38], [6.582, 9.286, 18.415], [1.773, 0.994, 14.724], [8.84, 1.435, 17.798], [1.981, 9.128, 16.397], [2.441, 4.526, 15.661], [3.379, 0.347, 14.018], [1.276, 6.132, 13.085], [7.088, 9.766, 16.652], [3.235, 2.46, 19.926], [10.367, 5.39, 12.289], [7.851, 2.638, 13.345], [3.348, 5.282, 11.354], [6.02, 8.339, 14.536], [7.999, 1.511, 11.915], [8.736, 0.95, 15.249], [2.328, 7.726, 18.559], [0.572, 1.683, 16.403], [0.893, 7.109, 14.603], [4.022, 7.043, 14.028], [8.989, 8.578, 15.026], [8.062, 5.92, 20.055], [0.319, 8.383, 15.723]]}, "run_times": ["melt and quench of 2 cells with the learned potential PET-MAD, 64 runs (168 atoms): 3,096 to 5,842 s each on 4 vCPUs (AMD EPYC, Intel Xeon).", "r²SCAN relaxation, 127 runs (168 atoms): 116 to 860 s each on 16 vCPUs (AMD EPYC, Intel Xeon).", "HSE06 single point, 4 runs (168 atoms): 423 to 811 s each on 16 vCPUs (AMD EPYC, Intel Xeon)."]}